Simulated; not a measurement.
{"formula": "V2AlC", "space_group": "P6_3/mmc", "property": "the elastic constants, and the bulk, shear and Young's moduli", "method": {"name": "small strains, starting from the crystal as relaxed in PBE+D3", "program": "our DFT code", "run_in": "PBE+D3", "as_run": ["Our DFT code strained the relaxed crystal, in PBE+D3."], "in_general": "The cell is strained slightly along each independent direction, its atoms are relaxed, and the elastic constants are read from the stresses, in the ground state's own method and magnetic order. The moduli are Hill's means for a dense polycrystal at 0 K. They say how a perfect crystal gives at first, and nothing of when it yields or breaks. Our DFT code, VASP or ABINIT gives the forces and stresses, and our own scripts fit the constants to them. Outside our DFT code they also relax the atoms, and they correct VASP's stress for its cutoff."}, "notes": ["Our DFT code strained the relaxed crystal, in PBE+D3."], "structure": {"cell": {"a": 2.868, "c": 12.984}, "sites": [["V", "4f", "1/3", "2/3", 0.5865], ["Al", "2c", "1/3", "2/3", 0.25], ["C", "2a", 0, 0, 0]], "relaxed_in": "PBE+D3", "starting_structure": "a calculated one from the Materials Project"}, "values": {"bulk_modulus_in_GPa": 189, "shear_modulus_in_GPa": 144, "Young's_modulus_in_GPa": 344}, "notes_on_the_results": {"notes": ["Elastic constants in GPa (atoms relaxed under strains of about 2%, x along a and y in the plane of a and b): C₁₁ = 361, C₁₂ = 82.9, C₁₃ = 114, C₃₃ = 352, C₄₄ = 166.", "A polycrystal, by Hill's mean: bulk modulus 189 GPa, shear modulus 144 GPa, Young's modulus 344 GPa, Poisson's ratio 0.20."]}, "run_times": {"this_calculation": ["Our DFT code, PBE+D3 relaxation in a fixed cell for the elastic constants, 4 runs (8 atoms, 3,456 k-points): from 7 s (3 steps) to 61 s (4 steps) on 16 vCPUs, summing to 2.2 min."]}}